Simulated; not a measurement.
{"formula": "Fe5Co4", "space_group": "I4/mmm", "property": "Bader charges", "method": {"name": "r²SCAN, with Bader's analysis of the density", "program": "our DFT code", "known_error": "In our tests on over 100 crystals, our DFT code's and VASP's mean charges of an element differed by 0.01 e in the median, and by about 0.3 e at most, in perchlorates, where our DFT code's match a calculation with all the electrons."}, "notes": ["Sites are numbered by element in the order of the structure's list, and are given only where an element's atoms differ by 0.05 e or more.", "A Bader charge is not an oxidation state: in a salt it's usually smaller, and in an alloy it also counts how the atoms share the space.", "Our own script averages the atoms' charges, and gives any maximum of the density on a bond between two like atoms of a non-metal or metalloid to those atoms.", "Electrons between the atoms, as in an electride, count as an atom's unless the density has a maximum there.", "The remaining notes are on the crystal's structure and ground state.", "r²SCAN puts the magnetic metals Cr, Fe and Co too low in energy beside many of their compounds, so one that has been made can seem unstable, most of all where that element is among its competing phases.", "r²SCAN can give a metal moments that are too large, or that the real one lacks, and can choose the wrong order."], "values": {"mean_charges_e": {"Fe": 0.15, "Co": -0.19}, "charges_of_unlike_sites_e": {"Fe1": 0.25, "Fe2": 0.12}, "mean_basin_volumes_Å3": {"Fe": 11.2, "Co": 11.7}}, "structure": {"cell": {"a": 8.523, "c": 2.825}, "sites": [["Fe", "2a", 0, 0, 0], ["Fe", "8i", 0.3302, 0, 0], ["Co", "8h", 0.3333, 0.3333, 0]], "relaxed_in": "r²SCAN", "starting_structure": "a calculated one from the Alexandria database"}, "ground_state": {"method": "r²SCAN", "program": "our DFT code", "energy_above_hull_meV_per_atom": 53, "magnetic_order": "ferromagnetic"}, "run_times": {"this_property": ["Our DFT code, r²SCAN single point with Bader charges (9 atoms, 768 k-points, spin-polarised): 89 s on 4 vCPUs (AMD EPYC)."]}}